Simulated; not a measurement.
{"formula": "Ba2TeCl2", "space_group": "P-3m1", "property": "effective masses", "method": {"name": "r²SCAN+rVV10 without spin–orbit coupling or phonons, as the bare bands' conductivity masses, averaged over each edge's carriers at 300 K", "program": "The DFT code and BoltzTraP2 26.3.1", "known_error": "In our tests against HSE06 with spin–orbit coupling, r²SCAN's mean masses were 8% off for the electrons of 12 semiconductors and 13% off for the holes of nine, which were mostly too light."}, "notes": ["A carrier's mass is the harmonic mean over directions.", "The distance to the next band is the least at one k-point, among the states within 0.1 eV of the edge.", "Spin–orbit coupling on its heavy atoms can change the masses markedly.", "Spin–orbit coupling splits a degenerate valence top, and can make the holes' density-of-states mass lighter.", "The remaining notes are on the crystal's structure and ground state.", "The gap in r²SCAN+rVV10 is typically 20 to 30% too narrow, by our tests.", "With spin–orbit coupling a gap in r²SCAN+rVV10 is usually too narrow, so it needn't be nearer the real one than the gap without."], "structure": {"cell": {"a": 5.047, "c": 8.3}, "sites": [["Ba", "2d", "1/3", "2/3", 0.2409], ["Te", "1a", 0, 0, 0], ["Cl", "2d", "1/3", "2/3", 0.6252]], "relaxed_in": "r²SCAN+rVV10", "starting_structure": "a calculated one, made by putting other elements into a structure from the Materials Project or the Crystallography Open Database and relaxing it with the learned potential PET-OMat"}, "values": {"electron_mass_mₑ": 0.66, "electron_masses_by_direction_mₑ": {"in the ab plane": 0.66, "along c": 0.67}, "electron_density_of_states_mass_mₑ": 1.4, "effective_density_of_conduction_states_at_300_K_per_cm3": 4.3e+19, "conduction_bottom_at": "M", "distance_to_the_next_conduction_band_eV": 1.26, "hole_mass_mₑ": 2.2, "hole_masses_by_direction_mₑ": {"in the ab plane": 1.5, "along c": 34}, "hole_density_of_states_mass_mₑ": 5.9, "effective_density_of_valence_states_at_300_K_per_cm3": 3.6e+20, "valence_top_at": "A", "distance_to_the_next_valence_band_eV": 0.0}, "ground_state": {"method": "r²SCAN+rVV10", "program": "dft", "energy_above_hull_meV_per_atom": 18, "magnetic_order": "none"}, "notes_on_the_results": {"notes": ["Two bands meet at the valence top, to within 5 meV."]}, "run_times": {"this_property": ["r²SCAN+rVV10 single point with band energies (5 atoms, 75 k-points, bands at 40 k-points): 6 s on 4 vCPUs (Intel Xeon).", "r²SCAN+rVV10 single point with band energies, 4 runs (5 atoms, 75 k-points): from 3 s (bands at 199 k-points) to 8 s (bands at 320 k-points) on 16 vCPUs, summing to 24 s.", "BoltzTraP2, band interpolation and Boltzmann transport (5 atoms, 4 bands, 425 irreducible k-points): 6 s on 4 vCPUs (Intel Xeon).", "Together these used 7.2 vCPU-minutes."]}}